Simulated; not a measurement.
{"step": "SiClI3* → SiI3* + Cl*", "face": "NbSi₂(10-12)", "about": "Part of a network of reactions for the thermal atomic layer deposition of NbSi2 on itself. The slab was cut from the crystal at rev-vdW-DF2's lattice (a = 4.810, c = 6.607 Å), and is 7.6 Å thick, with its lowest 52% of atoms held and Si outermost. In rev-vdW-DF2 it had the lowest surface energy, by only 1 to 3%, of 24 endings of 6 low-index faces that aren't polar, each in its smallest cell, at chemical potentials midway between those of the film's equilibria with its two neighbouring solids. In rev-vdW-DF2's tests of this slab with Cl, CO and an adatom, a finer k-mesh than the energies' moved an energy of adsorption by up to 0.006 eV (0.5%), a wider cell (where the site was the same) by 0.01 eV (1.0%), and more held layers by 0.03 eV (2.5%), where the percentages are of those energies' mean size.", "method": "Plane-wave PAW DFT in our DFT code. rev-vdW-DF2 made the structures and vibrations, from starts that learned potentials proposed, and r²SCAN+rVV10, optB88-vdW and RPBE are single points on those structures. optB88-vdW is close kin to rev-vdW-DF2, so their agreement shows little, and RPBE has no dispersion, so it binds large fragments too weakly. A star marks what is adsorbed. Each fragment is alone in its cell on a clean face, where a film that grows is crowded and rough. Energies are electronic, with no zero-point energy unless they say so. The slab is Nb27Si60, with its lowest 45 atoms held, in a cell of 1.53 nm² by 27.5 Å, with a dipole correction. Its k-mesh is 2×2 shifted for structures and 3×3 shifted for energies, which are extrapolated from a Gaussian smearing of 0.2 eV. Each energy had a search for lower electronic states. rev-vdW-DF2's also tested for a magnet, and the other methods have spin only where it found one. Wavenumbers are with the slab held still, so by the reduced mass the stretch of a bond to one of its atoms is too low, by up to about half where that atom is much the lighter. Reactants and products are each at their lowest found, and apart, from runs that aren't among those timed here. For a metal complex that any cycle doses, a whole silane, H2, O2, O3 and N2O, that is only among the forms in which it lands from the gas. Free molecules and solids were relaxed in rev-vdW-DF2 too, in cells and meshes of their own, and each method has one cutoff for them and the slab. Atoms count as bonded within 1.22 times the sum of their covalent radii plus 0.1 Å, and hollows of different stacking aren't told apart.", "search": "The learned potential PET-MAD began 36 scans and 80 guesses with the bonds half made, and refined the lowest. Another learned potential climbed from 32 copies of the lowest tops. DFT tried 2 of the lowest paths, and a lower one may exist. Moves between sites and conformers are taken to be faster than the step. One calculator jumped between all these structures, which is the likely cause of any warning on its trajectory's energy.", "known_errors": ["Against 15 barriers of small molecules on Ru, Rh, Ir and NiAl, derived from measurements (three are those of functionals that match molecular beams, one of them RPBE), the mean absolute error was 0.41 eV (46% of the mean size) in rev-vdW-DF2, 0.50 (55%) in r²SCAN+rVV10, 0.35 (39%) in optB88-vdW and 0.16 (18%) in RPBE. On average rev-vdW-DF2 put the 7 from the gas 0.56 eV (77%) too low, the 5 splittings on the surface 0.29 eV (31%) too low and the 3 recombinations 0.28 eV (22%) too high. In rev-vdW-DF2, 29 differences between them of over 0.2 eV (0.87 on average) were 58% off, and 86% had the right sign. So rev-vdW-DF2 missed our pass mark (0.2 eV and 25%, with differences under 50% off and 85% right in sign). RPBE met it. Trends between faces are barely tested. No measured case had a halogen, a precursor or a large ligand, or was on Mo or a silicide.", "A random 162 steps were searched again on PET-MAD alone, about three times as hard and from another seed. In rev-vdW-DF2 its top was over 0.1 eV lower (about 14% of a typical barrier) in 24, and that much higher in 11. Only 10 of the lower ones were converged saddles that lead to the products, and those were at most 0.5 eV lower.", "As a test of the program alone, VASP made r²SCAN+rVV10 single points on the same structures for 1099 steps of smaller fragments without spin. Its barriers differed from our DFT code's by a mean 0.004 eV (0.6% of their mean size), and by at most 0.03."], "outcome": "On the lowest proposed path DFT couldn't converge this step's saddle, so the barrier is only an estimate, which may be too high or too low. The top is no stationary point: DFT relaxed it with its reacting coordinates held where PET-MAD's path was highest, and with springs on any other bond within the adsorbate that was about to part. ", "reaction_energy_eV": {"rev-vdW-DF2": -1.44, "r²SCAN+rVV10": -1.43, "optB88-vdW": -1.35, "RPBE": -1.13, "range": "0.31 eV, 23% of their mean size (0.09 eV without RPBE)", "signs": "agree"}, "in_rev-vdW-DF2": {"apart": {"SiClI3*": "I to 1 Nb and 1 Si", "Cl*": "Cl to 1 Nb and 1 Si", "SiI3*": "I to 1 Nb and 1 Si; Si to 1 Nb"}, "at_the_top": {"bonds_to_the_slab_Å": {"I3–Nb(s)": [2.99], "I5–Si(s)": [3.09], "I5–Nb(s)": [3.13]}, "own_bonds_Å": {"Cl1–Si2": 2.08, "Si2–I3": 2.62, "Si2–I4": 2.46, "Si2–I5": 2.58}, "bader_charge_e": -0.2, "bader_charges_e": {"Si2": 1.47, "I3": -0.26, "I4": -0.4, "I5": -0.3}, "work_function_eV": {"clean": 4.98, "with_it": 4.65}, "d_band_centre_of_the_bonded_atoms_when_clean_eV": 0.62, "largest_move_of_a_slab_atom_Å": 0.24, "wavenumbers_cm-1": "15 20 30 34 38 47 68 80 81 92 103 148 303 365 493", "structure_Å": "Cl1 0.00 0.00 3.32; Si2 -1.29 -1.63 3.30; I3 -0.32 -3.80 2.20; I4 -1.95 -2.11 5.63; I5 -3.40 -1.12 1.90; Nb(s) -1.16 -3.92 -0.67; Nb(s) -2.56 -1.01 -1.11; Si(s) -5.11 -2.18 -0.44"}}, "notes": ["SiClI3* is taken as it lands from the gas, with no full bond from its Si to the slab. A form with one may be much lower, and may be the one in which it lands on another face.", "In RPBE the reactant lies above the free molecule at this structure, so that method's rates here mean little."], "run_times": ["a search for a fragment's poses with the learned potential PET-MAD (92 atoms): 607 s on 16 vCPUs (AMD EPYC).", "a search for a step's saddles with the learned potential PET-MAD (92 atoms): 3,004 s on 16 vCPUs (AMD EPYC).", "rev-vdW-DF2 search for a saddle and its ends in our DFT code, with the learned potential PET-MAD choosing the steps (92 atoms): 2,580 s on 16 vCPUs (AMD EPYC).", "rev-vdW-DF2 relaxation of a slab in our DFT code (87 atoms): 33 s on 16 vCPUs (AMD EPYC).", "rev-vdW-DF2 single point on a slab in our DFT code, with a search for lower electronic states, 3 runs (87 to 92 atoms): 26 to 355 s each on 16 vCPUs (AMD EPYC).", "r²SCAN+rVV10 single point on a slab in our DFT code, with a search for lower electronic states, 2 runs (87 to 92 atoms): 167 to 369 s each on 16 vCPUs (AMD EPYC, Intel Xeon).", "optB88-vdW single point on a slab in our DFT code, with a search for lower electronic states, 2 runs (87 to 92 atoms): 59 to 63 s each on 16 vCPUs (AMD EPYC).", "RPBE single point on a slab in our DFT code, with a search for lower electronic states, 2 runs (87 to 92 atoms): 49 to 65 s each on 16 vCPUs (AMD EPYC, Intel Xeon).", "searches for saddles and their ends with a learned potential, and not DFT (92 atoms): 26 s on one shared H100.", "rev-vdW-DF2 force constants of an adsorbate by finite differences in our DFT code (92 atoms): 381 s on 16 vCPUs (AMD EPYC)."]}